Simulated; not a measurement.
{"formula": "Ca2Ni4GaSi3", "space_group": "P-4m2", "property": "orbital make-up of the electronic states", "method": {"name": "r²SCAN, with Löwdin's projections of the states", "program": "our DFT code", "known_error": "In our tests on 61 crystals, our DFT code and VASP agreed within 0.05 eV on a centre and 1 point on a share nine times in ten, but another choice of orbitals often changes a share by 10 to 60% of itself, and typically moves a centre by 0.1 eV, or by 0.3 for an early metal's d and 0.7 for a metal's p."}, "notes": ["Our DFT code projects the states on free atoms' orbitals, made orthogonal by Löwdin's method, and our own script averages over energy, so counts and shares are approximate.", "A shell's centre is the mean energy of the middle 80% of its filled states, over all its element's atoms, and its marks are the means around their 10% and 90% points. Its count includes its share of the bonds, so a formally empty shell has one too.", "Energies are from the Fermi level, and states are counted down to −12 eV, or −17 for Ga 4s, Ga 4p and Si 3p. A shell may have gaps between its marks, so its centre is a mean and needn't be a level. Weight in a distant band can pull a mark far out, and the centre too.", "Densities of states are of both spins, and are converged to about 5%, except beside narrow peaks and in dips. Those at the Fermi level are averaged over about 0.1 eV, so beside a steep edge they take in its tail.", "The rest of the states lies in shells that aren't named, such as most elements' outer s, or in no orbital, as between the atoms. Most metals' empty p shells aren't projected on, so their neighbours' counts and shares take in part of that weight.", "The empty d shell of Ca is projected on for the shares, and not for the counts.", "The d shell of Ca is wide enough to take in part of the neighbours' states, so its weight at the Fermi level can be too high."], "structure": {"cell": {"a": 4.002, "c": 9.536}, "sites": [["Ca", "2g", 0, 0.5, 0.2473], ["Ni", "1a", 0, 0, 0], ["Ni", "1b", 0.5, 0.5, 0], ["Ni", "2g", 0, 0.5, 0.6348], ["Ga", "1c", 0.5, 0.5, 0.5], ["Si", "1d", 0, 0, 0.5], ["Si", "2g", 0, 0.5, 0.8785]], "relaxed_in": "r²SCAN", "starting_structure": "a calculated one from the Alexandria database"}, "values": {"filled_shells": {"Ni 3d": {"electrons_per_atom": 8.9, "centre_eV": -2.21, "lower_mark_eV": -3.6, "upper_mark_eV": -1.0}, "Ga 4s": {"electrons_per_atom": 1.3, "centre_eV": -6.77, "lower_mark_eV": -10.1, "upper_mark_eV": -2.4}, "Ga 4p": {"electrons_per_atom": 2.5, "centre_eV": -3.47, "lower_mark_eV": -8.6, "upper_mark_eV": -0.4}, "Si 3p": {"electrons_per_atom": 3.3, "centre_eV": -3.32, "lower_mark_eV": -5.7, "upper_mark_eV": -0.6}}, "states_at_the_fermi_level_per_eV_per_atom": 0.57, "mean_states_per_eV_per_atom_in_ranges_from_the_fermi_level": {"−1.5 to 0 eV": 0.61, "−0.3 to 0 eV": 0.66, "0 to 0.3 eV": 0.52, "0 to 1.5 eV": 0.39}, "shares_at_the_fermi_level_percent": {"Ni 3d": 41, "Si 3p": 25, "Ca 3d": 15, "Ga 4p": 8, "Ga 4s": 1, "the rest": 10}, "states_at_the_fermi_level_per_eV_per_atom_of_its_element": {"Ca 3d": 0.43, "Ni 3d": 0.59, "Ga 4s": 0.044, "Ga 4p": 0.47, "Si 3p": 0.48}}, "ground_state": {"method": "r²SCAN", "program": "our DFT code", "energy_above_hull_meV_per_atom": 30, "magnetic_order": "none"}, "notes_on_the_results": {"notes": ["Within 1.5 eV of the Fermi level the density of states, per eV and atom and averaged over about 0.1 eV, is highest (0.82) at the lower end of that range. Within 1.5 eV of the Fermi level it is lowest (0.30) at +1.45 eV."]}, "run_times": {"this_property": ["Our DFT code, r²SCAN single point with density of states, 2 runs (10 atoms, 324 k-points, 1,792-point k-mesh for the density of states): 24 to 27 s each on 16 vCPUs (AMD EPYC).", "Of these, the runs added for the analysis of the shells (methods run: r²SCAN) used 7.2 vCPU-minutes.", "Of these, the runs added for the analysis of the Fermi level (methods run: r²SCAN) used 6.4 vCPU-minutes.", "A calculation may also rest on runs that weren't added for it."]}}